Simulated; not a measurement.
{"formula": "LiVCl4", "space_group": "P-1", "property": "orbital make-up of the electronic states", "method": {"name": "r²SCAN+U+rVV10 (U = 1 eV on V), with Löwdin's projections of the states", "program": "our DFT code", "known_error": "In our tests on eleven compounds of Cr to Ni, VASP's U, which acts on other orbitals than our DFT code's, gave the d states 1 to 9 points more of the valence edge, in one made the lowest empty state another band's, and moved the d states' centre up by up to 0.4 eV and the anion's p down by up to 0.6 in the five where those were compared, while another choice of orbitals often changes a share by 10 to 60% of itself."}, "notes": ["Our DFT code projects the states on free atoms' orbitals, made orthogonal by Löwdin's method, and our own script averages over energy, so counts and shares are approximate.", "A shell's centre is the mean energy of the middle 80% of its filled states, over all its element's atoms, and its marks are the means around their 10% and 90% points. Its count includes its share of the bonds, so a formally empty shell has one too.", "Energies are from the valence-band top, and states are counted down to −17 eV. A shell may have gaps between its marks, so its centre is a mean and needn't be a level. Weight in a distant band can pull a mark far out, and the centre too.", "The U lowers the filled states of the shell that it acts on and raises the empty ones, so these figures depend on its size.", "The shares of the highest filled and the lowest empty state are means over any states that are degenerate with them. Those within 0.3 eV can differ, since a flatter band nearby can outweigh that state.", "The rest of the states lies in shells that aren't named, such as most elements' outer s, or in no orbital, as between the atoms. Most metals' empty p shells aren't projected on, so their neighbours' counts and shares take in part of that weight.", "The remaining notes are on the crystal's structure and ground state.", "The crystal's structure is within 0.1 Å of space group C2/m.", "In our tests on five chlorides and bromides, the gap in r²SCAN with a U was up to 1.5 eV too narrow.", "r²SCAN+U+rVV10 can choose the wrong magnetic order, or give one to a crystal that really has none.", "With a U, an order of the d orbitals can distort a crystal far more than it really does."], "caution": "The crystal's structure or ground state is in some doubt; see the notes after the results.", "values": {"filled_shells": {"V 3d": {"electrons_per_atom": 3.4, "centre_eV": -2.01, "lower_mark_eV": -5.1, "upper_mark_eV": -0.2}, "Cl 3p": {"electrons_per_atom": 5.5, "centre_eV": -2.61, "lower_mark_eV": -4.2, "upper_mark_eV": -1.2}}, "shares_within_0.3_eV_of_the_valence_band_top_percent": {"V 3d": 61, "Cl 3p": 38, "the rest": 2}, "shares_within_0.3_eV_of_the_conduction_band_bottom_percent": {"V 3d": 84, "Cl 3p": 15, "the rest": 1}, "shares_of_the_highest_filled_state_percent": {"V 3d": 54, "Cl 3p": 45, "the rest": 1}, "shares_of_the_lowest_empty_state_percent": {"V 3d": 86, "Cl 3p": 12, "the rest": 2}}, "structure": {"cell": {"a": 3.543, "b": 6.184, "c": 6.704, "alpha": 62.83, "beta": 75.11, "gamma": 89.81}, "sites": [["Li", "1a", 0, 0, 0], ["V", "1e", 0.5, 0.5, 0], ["Cl", "2i", 0.1246, 0.7707, 0.7583], ["Cl", "2i", 0.3928, 0.7019, 0.2263]], "relaxed_in": "r²SCAN+U+rVV10 (U = 1 eV on V)", "starting_structure": "a calculated one from the Alexandria database"}, "ground_state": {"method": "r²SCAN+U+rVV10", "program": "our DFT code", "energy_above_hull_meV_per_atom": 10, "magnetic_order": "antiferromagnetic"}, "notes_on_the_results": {"notes": ["The remaining notes are on the crystal's structure and ground state.", "The crystal's relaxation began in space group C2/m with 6 atoms in the primitive cell, and didn't keep that symmetry.", "The electrons with a U may settle in several states, and this is the lowest that a search found in this cell."]}, "run_times": {"this_property": ["Our DFT code, r²SCAN+U+rVV10 single point with density of states (12 atoms, 100 k-points, 900-point k-mesh for the density of states, spin-polarised): 61 s on 16 vCPUs (AMD EPYC)."]}}